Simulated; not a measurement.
{"series": "A free film of TiO2, 6 layers of cations thick, with 4 in each, at its crystal's own lattice, doped with 1 × (2 Lu for Ti and 1 O vacancy) in the cell", "what_changes": "the phase and its face", "about": "These values are gathered from the members' own records, and the series may have further members that aren't given here. A pair of members is compared in the methods that have both. The methods disagree on it if two put it in opposite orders, each by more than any stated margin, and it's otherwise too close to tell if one is within that margin. Signs are counted likewise. A percentage is null where the mean size is within the margin. Agreement between methods doesn't show that they're right.", "quantities": [{"quantity": "the segregation energy from the middle to the top layer, in eV for each atom of the first-named dopant", "methods_and_checks": ["Single points, in VASP unless another code is named, on r²SCAN+rVV10 structures that the learned potential PET-MAD searched, at 0 K with static nuclei. One-shot HSE06 is HSE06's energy and levels on r²SCAN+rVV10's orbitals, without self-consistency. Each member is in the lowest form that was found to keep its phase and its dopants' depth, and their sites in those needn't be alike. r²SCAN+rVV10's segregation energies, against 4 estimated from annealed surfaces (Y in ZrO2 and Al2O3, Ca in MgO and Mg in Al2O3): 143% off on average (our mark is 50%), and 3 are too large in size; 4 of 4 have the right sign. This missed our marks. Their trends across dopants, and the solution energies, are unchecked. A search with twice the effort, from another seed, found a lower form, by over 0.05 eV a cell, in 3 of 35 of the dopants' depths that keep their phase. The largest gain was 1.05 eV a cell, or 70% of their mean solution energy."], "members": [{"member": "anatase (I4₁/amd), (101)", "r²SCAN+rVV10": -0.23, "r²SCAN": -0.124, "PBEsol": -0.038, "LDA": -0.177, "one-shot HSE06": -0.056}, {"member": "rutile (P4₂/mnm), (110)", "note": "Its record lists doubts.", "r²SCAN+rVV10": -0.471, "r²SCAN": -0.374, "PBEsol": -0.276, "LDA": -0.425, "one-shot HSE06": -0.336}], "agreement": {"margin": 0.03, "all methods": {"on_each_member's_sign": {"agree": 2, "disagree": 0}, "on_each_pair's_order": {"agree": 1, "disagree": 0}}, "r²SCAN against r²SCAN+rVV10": {"on_each_member's_sign": {"agree": 2, "disagree": 0}, "on_each_pair's_order": {"agree": 1, "disagree": 0}, "mean_difference": 0.101, "mean_absolute_difference_as_percent_of_the_mean_size": 29.0, "mean_absolute_difference_in_changes_between_members_as_percent_of_their_mean_size": 3.7}, "PBEsol against r²SCAN+rVV10": {"on_each_member's_sign": {"agree": 2, "disagree": 0}, "on_each_pair's_order": {"agree": 1, "disagree": 0}, "mean_difference": 0.193, "mean_absolute_difference_as_percent_of_the_mean_size": 55.2, "mean_absolute_difference_in_changes_between_members_as_percent_of_their_mean_size": 1.2}, "LDA against r²SCAN+rVV10": {"on_each_member's_sign": {"agree": 2, "disagree": 0}, "on_each_pair's_order": {"agree": 1, "disagree": 0}, "mean_difference": 0.0495, "mean_absolute_difference_as_percent_of_the_mean_size": 14.1, "mean_absolute_difference_in_changes_between_members_as_percent_of_their_mean_size": 2.9}, "one-shot HSE06 against r²SCAN+rVV10": {"on_each_member's_sign": {"agree": 2, "disagree": 0}, "on_each_pair's_order": {"agree": 1, "disagree": 0}, "mean_difference": 0.154, "mean_absolute_difference_as_percent_of_the_mean_size": 44.1, "mean_absolute_difference_in_changes_between_members_as_percent_of_their_mean_size": 16.2}}}, {"quantity": "the segregation energy from the middle to the second layer, in eV for each atom of the first-named dopant", "methods_and_checks": ["Single points, in VASP unless another code is named, on r²SCAN+rVV10 structures that the learned potential PET-MAD searched, at 0 K with static nuclei. One-shot HSE06 is HSE06's energy and levels on r²SCAN+rVV10's orbitals, without self-consistency. Each member is in the lowest form that was found to keep its phase and its dopants' depth, and their sites in those needn't be alike. r²SCAN+rVV10's segregation energies, against 4 estimated from annealed surfaces (Y in ZrO2 and Al2O3, Ca in MgO and Mg in Al2O3): 143% off on average (our mark is 50%), and 3 are too large in size; 4 of 4 have the right sign. This missed our marks. Their trends across dopants, and the solution energies, are unchecked. A search with twice the effort, from another seed, found a lower form, by over 0.05 eV a cell, in 3 of 35 of the dopants' depths that keep their phase. The largest gain was 1.05 eV a cell, or 70% of their mean solution energy."], "members": [{"member": "anatase (I4₁/amd), (101)", "r²SCAN+rVV10": -0.058, "r²SCAN": 0.012, "PBEsol": 0.05, "LDA": 0.023, "one-shot HSE06": 0.092}, {"member": "rutile (P4₂/mnm), (110)", "note": "Its record lists doubts.", "r²SCAN+rVV10": -0.229, "r²SCAN": -0.223, "PBEsol": -0.208, "LDA": -0.214, "one-shot HSE06": -0.232}], "agreement": {"margin": 0.03, "all methods": {"on_each_member's_sign": {"agree": 1, "disagree": 1}, "on_each_pair's_order": {"agree": 1, "disagree": 0}}, "r²SCAN against r²SCAN+rVV10": {"on_each_member's_sign": {"agree": 1, "disagree": 0, "too_close_to_tell": 1}, "on_each_pair's_order": {"agree": 1, "disagree": 0}, "mean_difference": 0.038, "mean_absolute_difference_as_percent_of_the_mean_size": 26.5, "mean_absolute_difference_in_changes_between_members_as_percent_of_their_mean_size": 37.4}, "PBEsol against r²SCAN+rVV10": {"on_each_member's_sign": {"agree": 1, "disagree": 1}, "on_each_pair's_order": {"agree": 1, "disagree": 0}, "mean_difference": 0.0645, "mean_absolute_difference_as_percent_of_the_mean_size": 44.9, "mean_absolute_difference_in_changes_between_members_as_percent_of_their_mean_size": 50.9}, "LDA against r²SCAN+rVV10": {"on_each_member's_sign": {"agree": 1, "disagree": 0, "too_close_to_tell": 1}, "on_each_pair's_order": {"agree": 1, "disagree": 0}, "mean_difference": 0.048, "mean_absolute_difference_as_percent_of_the_mean_size": 33.4, "mean_absolute_difference_in_changes_between_members_as_percent_of_their_mean_size": 38.6}, "one-shot HSE06 against r²SCAN+rVV10": {"on_each_member's_sign": {"agree": 1, "disagree": 1}, "on_each_pair's_order": {"agree": 1, "disagree": 0}, "mean_difference": 0.0735, "mean_absolute_difference_as_percent_of_the_mean_size": 53.3, "mean_absolute_difference_in_changes_between_members_as_percent_of_their_mean_size": 89.5}}}, {"quantity": "the segregation energy from the second to the top layer, in eV for each atom of the first-named dopant", "methods_and_checks": ["Single points, in VASP unless another code is named, on r²SCAN+rVV10 structures that the learned potential PET-MAD searched, at 0 K with static nuclei. One-shot HSE06 is HSE06's energy and levels on r²SCAN+rVV10's orbitals, without self-consistency. Each member is in the lowest form that was found to keep its phase and its dopants' depth, and their sites in those needn't be alike. r²SCAN+rVV10's segregation energies, against 4 estimated from annealed surfaces (Y in ZrO2 and Al2O3, Ca in MgO and Mg in Al2O3): 143% off on average (our mark is 50%), and 3 are too large in size; 4 of 4 have the right sign. This missed our marks. Their trends across dopants, and the solution energies, are unchecked. A search with twice the effort, from another seed, found a lower form, by over 0.05 eV a cell, in 3 of 35 of the dopants' depths that keep their phase. The largest gain was 1.05 eV a cell, or 70% of their mean solution energy."], "members": [{"member": "anatase (I4₁/amd), (101)", "r²SCAN+rVV10": -0.172, "r²SCAN": -0.136, "PBEsol": -0.088, "LDA": -0.199, "one-shot HSE06": -0.149}, {"member": "rutile (P4₂/mnm), (110)", "note": "Its record lists doubts.", "r²SCAN+rVV10": -0.243, "r²SCAN": -0.152, "PBEsol": -0.068, "LDA": -0.211, "one-shot HSE06": -0.104}], "agreement": {"margin": 0.03, "all methods": {"on_each_member's_sign": {"agree": 2, "disagree": 0}, "on_each_pair's_order": {"agree": 0, "disagree": 1}}, "r²SCAN against r²SCAN+rVV10": {"on_each_member's_sign": {"agree": 2, "disagree": 0}, "on_each_pair's_order": {"agree": 0, "disagree": 0, "too_close_to_tell": 1}, "mean_difference": 0.0635, "mean_absolute_difference_as_percent_of_the_mean_size": 30.6, "mean_absolute_difference_in_changes_between_members_as_percent_of_their_mean_size": 77.5}, "PBEsol against r²SCAN+rVV10": {"on_each_member's_sign": {"agree": 2, "disagree": 0}, "on_each_pair's_order": {"agree": 0, "disagree": 0, "too_close_to_tell": 1}, "mean_difference": 0.13, "mean_absolute_difference_as_percent_of_the_mean_size": 62.4, "mean_absolute_difference_in_changes_between_members_as_percent_of_their_mean_size": 128.2}, "LDA against r²SCAN+rVV10": {"on_each_member's_sign": {"agree": 2, "disagree": 0}, "on_each_pair's_order": {"agree": 0, "disagree": 0, "too_close_to_tell": 1}, "mean_difference": 0.0025, "mean_absolute_difference_as_percent_of_the_mean_size": 14.2, "mean_absolute_difference_in_changes_between_members_as_percent_of_their_mean_size": 83.1}, "one-shot HSE06 against r²SCAN+rVV10": {"on_each_member's_sign": {"agree": 2, "disagree": 0}, "on_each_pair's_order": {"agree": 0, "disagree": 1}, "mean_difference": 0.081, "mean_absolute_difference_as_percent_of_the_mean_size": 39.0, "mean_absolute_difference_in_changes_between_members_as_percent_of_their_mean_size": 163.4}}}, {"quantity": "the solution energy in the middle, against the dopants' and the host's own compounds, in eV for each atom of the first-named dopant", "methods_and_checks": ["Single points, in VASP unless another code is named, on r²SCAN+rVV10 structures that the learned potential PET-MAD searched, at 0 K with static nuclei. One-shot HSE06 is HSE06's energy and levels on r²SCAN+rVV10's orbitals, without self-consistency. Each member is in the lowest form that was found to keep its phase and its dopants' depth, and their sites in those needn't be alike. r²SCAN+rVV10's segregation energies, against 4 estimated from annealed surfaces (Y in ZrO2 and Al2O3, Ca in MgO and Mg in Al2O3): 143% off on average (our mark is 50%), and 3 are too large in size; 4 of 4 have the right sign. This missed our marks. Their trends across dopants, and the solution energies, are unchecked. A search with twice the effort, from another seed, found a lower form, by over 0.05 eV a cell, in 3 of 35 of the dopants' depths that keep their phase. The largest gain was 1.05 eV a cell, or 70% of their mean solution energy."], "members": [{"member": "anatase (I4₁/amd), (101)", "r²SCAN+rVV10": 1.093, "r²SCAN": 1.005, "PBEsol": 0.971, "LDA": 1.155, "one-shot HSE06": 0.99}, {"member": "rutile (P4₂/mnm), (110)", "note": "Its record lists doubts.", "r²SCAN+rVV10": 1.068, "r²SCAN": 0.962, "PBEsol": 0.824, "LDA": 0.976, "one-shot HSE06": 0.858}], "agreement": {"margin": 0.03, "all methods": {"on_each_member's_sign": {"agree": 2, "disagree": 0}, "on_each_pair's_order": {"agree": 0, "disagree": 0, "too_close_to_tell": 1}}, "r²SCAN against r²SCAN+rVV10": {"on_each_member's_sign": {"agree": 2, "disagree": 0}, "on_each_pair's_order": {"agree": 0, "disagree": 0, "too_close_to_tell": 1}, "mean_difference": -0.097, "mean_absolute_difference_as_percent_of_the_mean_size": 9.0, "mean_absolute_difference_in_changes_between_members_as_percent_of_their_mean_size": null}, "PBEsol against r²SCAN+rVV10": {"on_each_member's_sign": {"agree": 2, "disagree": 0}, "on_each_pair's_order": {"agree": 0, "disagree": 0, "too_close_to_tell": 1}, "mean_difference": -0.183, "mean_absolute_difference_as_percent_of_the_mean_size": 16.9, "mean_absolute_difference_in_changes_between_members_as_percent_of_their_mean_size": null}, "LDA against r²SCAN+rVV10": {"on_each_member's_sign": {"agree": 2, "disagree": 0}, "on_each_pair's_order": {"agree": 0, "disagree": 0, "too_close_to_tell": 1}, "mean_difference": -0.015, "mean_absolute_difference_as_percent_of_the_mean_size": 7.1, "mean_absolute_difference_in_changes_between_members_as_percent_of_their_mean_size": null}, "one-shot HSE06 against r²SCAN+rVV10": {"on_each_member's_sign": {"agree": 2, "disagree": 0}, "on_each_pair's_order": {"agree": 0, "disagree": 0, "too_close_to_tell": 1}, "mean_difference": -0.157, "mean_absolute_difference_as_percent_of_the_mean_size": 14.5, "mean_absolute_difference_in_changes_between_members_as_percent_of_their_mean_size": null}}}, {"quantity": "the solution energy in the top layer, against the dopants' and the host's own compounds, in eV for each atom of the first-named dopant", "methods_and_checks": ["Single points, in VASP unless another code is named, on r²SCAN+rVV10 structures that the learned potential PET-MAD searched, at 0 K with static nuclei. One-shot HSE06 is HSE06's energy and levels on r²SCAN+rVV10's orbitals, without self-consistency. Each member is in the lowest form that was found to keep its phase and its dopants' depth, and their sites in those needn't be alike. r²SCAN+rVV10's segregation energies, against 4 estimated from annealed surfaces (Y in ZrO2 and Al2O3, Ca in MgO and Mg in Al2O3): 143% off on average (our mark is 50%), and 3 are too large in size; 4 of 4 have the right sign. This missed our marks. Their trends across dopants, and the solution energies, are unchecked. A search with twice the effort, from another seed, found a lower form, by over 0.05 eV a cell, in 3 of 35 of the dopants' depths that keep their phase. The largest gain was 1.05 eV a cell, or 70% of their mean solution energy."], "members": [{"member": "anatase (I4₁/amd), (101)", "r²SCAN+rVV10": 0.863, "r²SCAN": 0.881, "PBEsol": 0.932, "LDA": 0.979, "one-shot HSE06": 0.934}, {"member": "rutile (P4₂/mnm), (110)", "note": "Its record lists doubts.", "r²SCAN+rVV10": 0.597, "r²SCAN": 0.587, "PBEsol": 0.548, "LDA": 0.551, "one-shot HSE06": 0.523}], "agreement": {"margin": 0.03, "all methods": {"on_each_member's_sign": {"agree": 2, "disagree": 0}, "on_each_pair's_order": {"agree": 1, "disagree": 0}}, "r²SCAN against r²SCAN+rVV10": {"on_each_member's_sign": {"agree": 2, "disagree": 0}, "on_each_pair's_order": {"agree": 1, "disagree": 0}, "mean_difference": 0.004, "mean_absolute_difference_as_percent_of_the_mean_size": 1.9, "mean_absolute_difference_in_changes_between_members_as_percent_of_their_mean_size": 10.5}, "PBEsol against r²SCAN+rVV10": {"on_each_member's_sign": {"agree": 2, "disagree": 0}, "on_each_pair's_order": {"agree": 1, "disagree": 0}, "mean_difference": 0.01, "mean_absolute_difference_as_percent_of_the_mean_size": 8.1, "mean_absolute_difference_in_changes_between_members_as_percent_of_their_mean_size": 44.4}, "LDA against r²SCAN+rVV10": {"on_each_member's_sign": {"agree": 2, "disagree": 0}, "on_each_pair's_order": {"agree": 1, "disagree": 0}, "mean_difference": 0.035, "mean_absolute_difference_as_percent_of_the_mean_size": 11.1, "mean_absolute_difference_in_changes_between_members_as_percent_of_their_mean_size": 60.9}, "one-shot HSE06 against r²SCAN+rVV10": {"on_each_member's_sign": {"agree": 2, "disagree": 0}, "on_each_pair's_order": {"agree": 1, "disagree": 0}, "mean_difference": -0.0015, "mean_absolute_difference_as_percent_of_the_mean_size": 9.9, "mean_absolute_difference_in_changes_between_members_as_percent_of_their_mean_size": 54.5}}}, {"quantity": "the change in the top's vacuum level over the bottom's, with the dopants in the top layer, in eV", "methods_and_checks": ["Single points, in VASP unless another code is named, on r²SCAN+rVV10 structures that the learned potential PET-MAD searched, at 0 K with static nuclei. One-shot HSE06 is HSE06's energy and levels on r²SCAN+rVV10's orbitals, without self-consistency. Each member is in the lowest form that was found to keep its phase and its dopants' depth, and their sites in those needn't be alike. It hasn't been checked against measurements. A search with twice the effort, from another seed, found a lower form, by over 0.05 eV a cell, in 3 of 35 of the dopants' depths that keep their phase. The largest gain was 1.05 eV a cell, or 70% of their mean solution energy. A doped film often has several nearly tied forms, and which is lowest can change the vacuum's step by 1 eV, or as much as its whole size."], "members": [{"member": "anatase (I4₁/amd), (101)", "r²SCAN+rVV10": -1.04, "r²SCAN": -1.05, "PBEsol": -1.01, "LDA": -1.01}, {"member": "rutile (P4₂/mnm), (110)", "note": "Its record lists doubts.", "r²SCAN+rVV10": -0.55, "r²SCAN": -0.55, "PBEsol": -0.53, "LDA": -0.52}], "agreement": {"margin": 0.05, "all methods": {"on_each_member's_sign": {"agree": 2, "disagree": 0}, "on_each_pair's_order": {"agree": 1, "disagree": 0}}, "r²SCAN against r²SCAN+rVV10": {"on_each_member's_sign": {"agree": 2, "disagree": 0}, "on_each_pair's_order": {"agree": 1, "disagree": 0}, "mean_difference": -0.005, "mean_absolute_difference_as_percent_of_the_mean_size": 0.6, "mean_absolute_difference_in_changes_between_members_as_percent_of_their_mean_size": 2.0}, "PBEsol against r²SCAN+rVV10": {"on_each_member's_sign": {"agree": 2, "disagree": 0}, "on_each_pair's_order": {"agree": 1, "disagree": 0}, "mean_difference": 0.025, "mean_absolute_difference_as_percent_of_the_mean_size": 3.1, "mean_absolute_difference_in_changes_between_members_as_percent_of_their_mean_size": 2.0}, "LDA against r²SCAN+rVV10": {"on_each_member's_sign": {"agree": 2, "disagree": 0}, "on_each_pair's_order": {"agree": 1, "disagree": 0}, "mean_difference": 0.03, "mean_absolute_difference_as_percent_of_the_mean_size": 3.8, "mean_absolute_difference_in_changes_between_members_as_percent_of_their_mean_size": 0.0}}}]}